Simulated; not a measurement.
{"what": "Modifying a surface, as before an etch: added HF, on a rearranged form of hydroxylated hexagonal La₂O₃(0001), with OH", "coverage": "2 HF molecules in the cell, which is 1.7 per nm², or 2/9 for each (1×1) cell of the unreconstructed face", "series": "The coverage changes, through 1, 2, 4, 6 and 8 in the cell.", "method": "Plane-wave PAW DFT in our DFT code, with a smooth cutoff centred on 570 eV, a Γ-centred 2×2 mesh, a dipole correction, and Gaussian smearing of 0.02 eV, extrapolated to zero. Slabs and gases were relaxed in r²SCAN+rVV10. RPBE, rev-vdW-DF2 and HSE06 are single points on the r²SCAN+rVV10 structures and lattice, and of those only rev-vdW-DF2 has dispersion. The cell keeps the untreated lattice, so a modified layer can be strained. Energies have no zero-point, thermal or spin–orbit terms, and none is a barrier. Each slab's energy had a search for lower electronic states, spin-polarised ones included (a lighter one in HSE06). Each gas is the lowest of a few shapes, in each functional's own lowest spin, which needn't be the measured ground state.", "starting_surface": "La₃₆H₁₂O₆₀, over 120.3 Å². The slab was cut from the bulk crystal, with 2 layers of five planes, of which the lowest is held. Water was split on it, at places that were sought with the learned potential PET-MAD and ranked in r²SCAN+rVV10. Its top layer is an oxyhydroxide, with one OH in twelve buried. Its back is bare and relaxed. The ending has many forms. This is the lowest that a search found in this cell, and an adsorbate may bring about a lower one. All that, and any count in its name, describes the surface as it was first made. A further search with nothing added, on learned potentials and then in DFT, found a rearranged form, which is the start here. Its energy against the first, in eV a cell, is -0.18 in r²SCAN+rVV10, +0.01 in RPBE and -0.14 in rev-vdW-DF2. Back bonds broken: none. New ones: none. A real surface needn't have this form.", "search": "Basin hopping with short anneals, on the learned potentials PET-MAD-XS and PET-MAD-S (1.6), which have no spin, tried 4,722 structures, with the added atoms on the surface, in its bonds and beneath it. From the lowest, 200 more were tried on another learned potential. The lowest from a search that began on the surface as it was first made was a start and a candidate too. The lowest structures at a neighbouring coverage (after a further search) and with other added elements were also tried here, first on a learned potential. The structure shown was missed by this coverage's own search, and found by a further search from a neighbouring coverage's lowest. The surface's own atoms could move, but none was added or lost. A structure didn't count if a molecule had come off (but for a hydride that hydrogen bonds hold), if two like added atoms had bonded, if one lay among the held atoms, or if it stood over 6 Å above the starting top. DFT calculated 23 of them and relaxed 21, with PET-MAD-S choosing the optimiser's steps. The lowest in this cell needn't be the real surface's form, nor one that it can reach.", "known_errors": "This surface's values haven't been checked against measurements. On elemental metals, r²SCAN+rVV10 overbound 14 measured adatoms by a mean 12% of their bonds (0.41 eV), and RPBE erred by 5%. Against nine measured enthalpies of reactions among main-group gases, the bare electronic energies were off by a mean 2% (0.16 eV) in r²SCAN+rVV10, 8% in RPBE, 5% in rev-vdW-DF2 and 2% in HSE06. Against four of tungsten's fluorides, which also lack spin–orbit coupling, r²SCAN+rVV10 overbound by a mean 7% (0.9 eV). Removal energies haven't been checked against measurements, and aren't etch rates. They can jump by several eV between coverages, with how well the hole heals. Of about 1,600 whose remaining atoms another calculation also reached, a fifth were over 10% lower with the rest in its lowest known form. RPBE's removal energies can be far below the others'. In one test each on Si, TiN and HfO₂, relaxing the slabs in RPBE at its own volume raised them by 1, 5 and 19% (up to 0.65 eV), which closed under a fifth of that difference. A second search, twice as hard and from another seed, ended over 0.05 eV a cell above or below the first in 3 of 78 plain overlayers, and in 33 of 76 rebuilt layers. Those 33 differed by a median 3% of the mean reaction energy (0.04 eV), and four by over 10%. On the same structures and one k-point, VASP differed from our DFT code by a mean 0.7% in both 173 reaction energies (0.01 eV) and 100 removal energies (0.03 eV). Lower structures can still have been missed. A rebuilt layer's shift of levels depends on the structure that its search ended in, which all the methods share. In 76 such layers a second search moved it by a mean 22% (0.24 eV) in r²SCAN+rVV10, and by up to 2 eV, with a change of sign. It moved 78 plain overlayers' shifts by a mean 4%, and seven of those by 0.05 to 0.5 eV.", "lowest_structure_in_r²SCAN+rVV10": "Back bonds broken in the cell: 12 (2 of them to the starting surface's bridging OH, NHₓ or F). Added atoms that lie beneath a neighbour, other than H on N, O or a halogen: 1. Atoms other than H, N, O, S and halogens that lie over 1.2 Å from the starting places that they best match: 1 La (up to 1.2 Å). Still whole: 0 of the 2 HF. New bonds among the surface's own atoms: 7 La–O. These changes count from a shifted, turned or mirrored copy of the starting surface, which is nearer to this structure. New bonds to the starting surface's terminal groups aren't counted, though those can take part.", "reaction_energies_eV (negative is downhill)": [{"reaction": "HF(g) → HF(surface, split or whole)", "mean_from_the_starting_surface": {"r²SCAN+rVV10": -2.11, "RPBE": -1.55, "rev-vdW-DF2": -1.9, "HSE06": -1.82}, "methods_on_its_sign": "they agree", "mean_from_1_to_2_in_the_cell": {"r²SCAN+rVV10": -2.12, "RPBE": -1.69, "rev-vdW-DF2": -1.92, "HSE06": -1.78}}], "taking_off_an_atom": {"about": "The energy to take one atom of the surface into the gas, alone or with ligands from within 5 Å. PET-MAD-S ranked up to 12 unlike atoms that have enough within that reach, mostly with only their own and the nearest others, and DFT relaxed what the easiest of those left behind. That had no further search, so each value is an upper bound on its reaction's energy in this cell. A lone atom was taken from a modified site. Bonds and moves are net changes, since a like atom can drop into the hole. Only these products were tried.", "from_this_surface": [{"leaves_as": "H₂O(g)", "its_unpaired_electrons_in_r²SCAN+rVV10": 0, "energy_eV": {"r²SCAN+rVV10": 1.81, "RPBE": 1.11, "rev-vdW-DF2": 1.6, "HSE06": 1.51}, "methods_on_the_sign": "they agree", "bonds_cut": {"La–O": 3, "O–H": 1}, "net_bonds_gained_by_the_rest": {"La–H": 1}, "its_ligands": "It had 1 of its 2 ligands, and took 1 from other atoms.", "atoms_tried": 12, "largest_move_of_the_rest_Å": 1.69, "with_the_rest_in_its_lowest_known_form": {"about": "Another calculation reached a lower structure of the remaining atoms, by taking H₂O off the surface with added HF (2 in the cell), in another structure of that surface. Getting there from this one may take several hops, which weren't calculated.", "energy_eV": {"r²SCAN+rVV10": 1.39, "RPBE": 0.93, "rev-vdW-DF2": 1.25, "HSE06": 1.05}}}]}, "the_modified_layer": {"about": "All in r²SCAN+rVV10, as means over each group. For the surface's own atoms, two numbers are the values before and after the modification. Bonds are judged by distance. A back bond joins two of the starting surface's atoms, other than H and terminal groups, and counts as broken once it's 25% longer or another atom has gone into it. ICOHP (more negative for a stronger covalent bond, and not a bond energy) and the bond order ICOBI come from our DFT code's own, still provisional projection, and compare only between bonds of the same elements. Bader's charges are left out where their basins are in doubt. Löwdin's depend on the projection, and show only trends. An H on an anion can lie near enough to La to count as bonded to it, here and in the removals, which is only a contact.", "added_atoms": [{"atoms": "1 F, bonded to 3 La", "height_over_those_Å": -0.06, "Bader_charge_e": -0.83, "Löwdin_charge_e": -0.43, "F–La": {"length_Å": 2.446, "range_Å": [2.39, 2.53], "ICOHP_eV": -2.83, "ICOBI": 0.3}}, {"atoms": "1 F, bonded to 3 La, with at least one of those over 0.6 Å above it", "height_over_those_Å": -0.62, "Bader_charge_e": -0.82, "Löwdin_charge_e": -0.44, "F–La": {"length_Å": 2.477, "range_Å": [2.41, 2.53], "ICOHP_eV": -2.56, "ICOBI": 0.28}}, {"atoms": "2 H, bonded to 1 La and 1 O", "height_over_those_Å": 1.33, "Bader_charge_e": 0.58, "Löwdin_charge_e": 0.35, "H–La": {"length_Å": 2.714, "range_Å": [2.66, 2.77], "ICOHP_eV": -0.22, "ICOBI": 0.01}, "H–O": {"length_Å": 0.983, "ICOHP_eV": -9.51, "ICOBI": 0.73}}], "lowest_and_highest_added_atom_over_the_starting_top_Å": [-3.62, -2.16], "mean_distance_to_the_nearest_like_added_atom_Å": {"H": 3.54, "F": 4.37}, "the_surface's_atoms": [{"atoms": "4 La, bonded to 1 F of the added atoms", "rise_Å": 0.51, "Bader_charge_e": [2.15, 2.18], "change_of_Löwdin_charge_e": 0.05, "back_bonds_an_atom": {"before": 6.8, "kept": 5.2, "broken": 1.5, "new": {"O": 0.5}}, "kept_back_bonds": {"to": "O", "length_Å": [2.52, 2.542], "ICOHP_eV": [-3.07, -3.2], "ICOBI": [0.423, 0.461]}}, {"atoms": "1 La, bonded to 2 F of the added atoms", "rise_Å": -0.03, "Bader_charge_e": [2.17, 2.23], "change_of_Löwdin_charge_e": 0.04, "back_bonds_an_atom": {"before": 7.0, "kept": 5.0, "broken": 2.0, "new": {"O": 1.0}}, "kept_back_bonds": {"to": "O", "length_Å": [2.571, 2.581], "ICOHP_eV": [-2.79, -2.6], "ICOBI": [0.393, 0.363]}}, {"atoms": "2 La, bonded to 1 H of the added atoms", "rise_Å": -0.02, "Bader_charge_e": [2.1, 2.12], "change_of_Löwdin_charge_e": 0.02, "back_bonds_an_atom": {"before": 7.0, "kept": 7.0, "new": {"O": 0.5}}, "kept_back_bonds": {"to": "O", "length_Å": [2.499, 2.519], "ICOHP_eV": [-3.14, -3.05], "ICOBI": [0.436, 0.422]}}, {"atoms": "2 O, bonded to 1 H of the added atoms", "rise_Å": -0.21, "Bader_charge_e": [-1.39, -1.36], "change_of_Löwdin_charge_e": 0.0, "back_bonds_an_atom": {"before": 4.5, "kept": 3.5, "broken": 1.0, "new": {"La": 1.0}}, "kept_back_bonds": {"to": "La", "length_Å": [2.635, 2.662], "ICOHP_eV": [-2.55, -2.05], "ICOBI": [0.379, 0.271]}}], "broken_back_bonds_in_the_cell": 12}, "levels_eV": {"about": "The edges are the highest filled and lowest empty levels on the mesh, from the vacuum over the top face. The whole slab's are often states of its untreated back, so the upper half's take only levels with a third or more of their weight above about the starting slab's middle, and can jump by 1 eV or more as a level crosses that share. They are a thin slab's, which may be surface states, and aren't the bulk's ionisation energy or electron affinity.", "edges": {"r²SCAN+rVV10": {"before": {"whole_slab": [-4.64, -0.8], "upper_half": [-4.64, -0.8]}, "after": {"whole_slab": [-4.69, -0.94], "upper_half": [-4.69, -0.94]}}, "HSE06": {"before": {"whole_slab": [-5.26, -0.8], "upper_half": [-5.26, -0.8]}, "after": {"whole_slab": [-5.29, -0.92], "upper_half": [-5.29, -0.92]}}}, "rise_of_the_vacuum_level_over_the_held_atoms'_potential": {"r²SCAN+rVV10": 0.01, "RPBE": 0.03, "rev-vdW-DF2": 0.03, "HSE06": 0.0}}, "other_structures": {"others_that_r²SCAN+rVV10_relaxed_to_within_0.01_to_0.2_eV_a_cell": 0, "some_with_other_sites_or_bonds (which needn't be the next lowest)": [{"r²SCAN+rVV10_energy_above_this_one_eV_a_cell": 0.23, "added_atoms": "2 H bonded to 1 O; 1 F bonded to 2 La; 1 F bonded to 4 La, with at least one of those over 0.6 Å above it. Broken bonds of the surface's own: 5. New ones: 4."}, {"r²SCAN+rVV10_energy_above_this_one_eV_a_cell": 0.24, "added_atoms": "2 H bonded to 1 O; 1 F bonded to 3 La; 1 F bonded to 4 La, with at least one of those over 0.6 Å above it. Broken bonds of the surface's own: 6. New ones: 5."}, {"r²SCAN+rVV10_energy_above_this_one_eV_a_cell": 0.5, "added_atoms": "2 F bonded to 1 La; 2 H bonded to 1 O. Broken bonds of the surface's own: 0."}]}, "structure": {"about": "Relaxed in r²SCAN+rVV10, in Cartesian Å, and without its 45 deepest atoms.", "cell": [[11.786, 0.0, 0.0], [-5.893, 10.207, 0.0], [0.0, 0.0, 32.0]], "added": ["F 7.89 2.43 12.12", "F 4.23 8.91 11.64", "H 6.15 9.71 10.75", "H 4.37 6.66 10.66"], "others": ["H 3.09 7.03 14.58", "H 6.20 3.87 14.53", "H -3.56 6.35 14.30", "H 2.56 9.92 14.18", "H -0.01 6.99 14.16", "H -1.72 3.30 14.11", "O 7.29 6.27 14.07", "H -0.02 0.94 13.98", "H 1.03 2.91 13.81", "O 3.56 6.90 13.74", "O 5.84 3.47 13.73", "O -1.09 2.90 13.52", "O 2.23 10.06 13.29", "O 0.10 0.28 13.28", "O 0.23 7.00 13.23", "O 1.76 3.09 13.20", "O -1.92 10.06 13.08", "La 5.90 7.92 13.07", "La 3.78 4.48 12.69", "La 5.85 1.03 12.66", "O -2.21 5.75 12.37", "La 7.55 4.81 12.03", "La -0.22 4.69 11.90", "La 2.30 0.91 11.88", "La 9.94 1.21 11.88", "La 2.01 7.79 11.85", "O 5.48 5.98 11.82", "La -1.77 8.04 11.78", "O -4.27 8.64 11.62", "O 4.28 2.44 11.58", "O 2.08 5.41 11.41", "O 0.33 9.35 11.27", "H 2.04 3.77 10.72", "H 5.54 3.19 10.70", "H -4.17 7.29 10.68", "H 1.58 10.14 10.65", "O -1.54 3.17 10.47", "O -0.26 6.71 10.24", "O 0.02 0.30 10.23", "O 8.30 0.26 10.19", "O 1.79 3.00 10.16", "O 6.22 3.56 10.10", "O 7.91 6.56 10.06", "O -2.24 10.10 10.03", "O 3.82 6.94 9.89", "La 3.90 2.18 8.78", "La -0.10 9.07 8.76", "La 1.95 5.69 8.76", "La 5.87 5.67 8.70", "La -3.91 9.09 8.68", "La -1.94 5.67 8.68", "La 7.88 2.28 8.67", "La 3.94 9.08 8.66", "La 0.00 2.28 8.65", "O 1.91 7.97 8.13", "O 3.89 4.49 8.12", "O 5.92 1.13 8.11", "O 5.89 7.95 8.04", "O 0.01 4.54 8.02", "O 7.88 4.53 8.02", "O -1.98 7.91 8.01", "O 9.82 1.14 7.98", "O 1.97 1.12 7.98"]}, "run_times": ["r²SCAN+rVV10 relaxation of the starting surface in our DFT code, with other functionals' single points, 2 runs (108 atoms): 783 to 1,994 s each on 16 vCPUs (AMD EPYC, Intel Xeon).", "r²SCAN+rVV10 relaxations of a gas in our DFT code, with other functionals' single points, 2 runs (2 to 3 atoms): 800 to 1,851 s each on 8 vCPUs (AMD EPYC).", "relaxations with the treatment undone, on the learned potential PET-MAD-S (1.6): 36 s on 16 vCPUs (AMD EPYC 9755).", "HSE06 single points in our DFT code, from r²SCAN+rVV10's states (108 atoms): 1,208 s on 32 vCPUs (Intel Xeon).", "basin hopping on the learned potentials PET-MAD-XS and PET-MAD-S (1.6), 6 runs (112 atoms): 951 to 1,802 s each on 16 vCPUs (AMD EPYC, Intel Xeon).", "random changes to structures, with no calculation: 8 s on 4 vCPUs (AMD EPYC).", "relaxations with a learned potential, and not DFT, 5 runs (112 atoms): 2 to 42 s each on one shared H100.", "r²SCAN+rVV10 relaxations of a coverage's candidates in our DFT code, with other functionals' single points, 2 runs (112 atoms): 1,018 to 8,047 s each on 16 vCPUs (Intel Xeon, Intel Xeon 6975P-C).", "r²SCAN+rVV10 relaxations of the surfaces that products leave behind, in our DFT code, with other functionals' single points (109 atoms): 2,432 s on 16 vCPUs (AMD EPYC 9755).", "HSE06 single points in our DFT code, from r²SCAN+rVV10's states (112 atoms): 93 s on one H100."]}